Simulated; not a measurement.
{"formula": "KNbOBr4", "space_group": "C2", "property": "refractive index and optical absorption", "method": {"name": "r²SCAN+rVV10 by independent particles, moved to HSE06's gap, without excitons, local fields, phonons or spin–orbit coupling", "program": "dft", "known_error": "In our tests on 54 crystals with direct gaps over 1.2 eV, it missed the refractive index measured below the gap by 3% on average, while Abbe numbers were about a quarter too high, and absorption near the edge was often only half the measured."}, "notes": ["Local fields would lower the index and the absorption most for light polarised perpendicular to its layers. In our tests on four layered semiconductors, that index less the one within the layers was 0.2 to 0.6 too high, so a large birefringence may be half the real one, and a small one many times too small or of the wrong sign.", "The onsets share the error of HSE06's gap. In our tests on 25 oxides of early transition metals to which it gave 2 to 4 eV, HSE06 missed the measured gap, mostly an edge of absorption, by 0.4 eV on average, and was usually too wide.", "Coordinates of k are in the reciprocal axes of the conventional cell.", "The remaining notes are on the crystal's structure and ground state.", "The gap of a halide in r²SCAN+rVV10 is typically 25 to 35% too narrow, by our tests."], "caution": "Some of these results are doubtful; see the notes after them.", "structure": {"cell": {"a": 13.173, "b": 4, "c": 7.527, "beta": 107.1}, "sites": [["K", "2a", 0, 0, 0], ["Nb", "2b", 0, 0.5642, 0.5], ["O", "2b", 0, 0.0046, 0.5], ["Br", "4c", 0.1412, 0.4952, 0.3326], ["Br", "4c", 0.1448, 0.4959, 0.8109]], "relaxed_in": "r²SCAN+rVV10", "starting_structure": "a calculated one, made by putting other elements into a structure from the Materials Project or the Crystallography Open Database and relaxing it with the learned potential PET-OMat"}, "values": {"refractive_index_at_long_wavelengths": 2.11, "electronic_permittivity": 4.46, "refractive_index_at_589_nm": 2.28, "refractive_index_at_589_nm_by_polarisation": {"along b": 2.04, "nearly perpendicular to the ab plane": 2.35, "at 5° from a": 2.42}, "birefringence_at_long_wavelengths": 0.23, "birefringence_at_589_nm": 0.375, "abbe_number": 6.5, "onset_of_direct_absorption_at_1_per_μm_eV": 2.84, "onset_above_band_gap_eV": 0.04, "onset_of_direct_absorption_at_10_per_μm_eV": 2.99, "direct_absorption_at_589_nm_per_μm": 0, "efficiency_of_an_ideal_solar_cell_0.5_μm_thick_by_direct_absorption_percent": 6.5}, "ground_state": {"method": "r²SCAN+rVV10", "program": "dft", "energy_above_hull_meV_per_atom": 0, "magnetic_order": "none"}, "notes_on_the_results": {"notes": ["Every transition is moved up by 0.71 eV, which makes the least direct gap 2.82 eV, as in HSE06. The band gap in HSE06 is 2.79 eV, and without phonons nothing is absorbed between the two.", "The transition across r²SCAN+rVV10's least direct gap, at a point near k = (0.66, 0, 0.02), is weak: its Kane energy 2|p|²/m is 0.07 eV, as a mean over polarisations. No transition at that point up to 3.0 eV higher has a mean Kane energy of 1 eV.", "Some polarisation reaches 1 per μm at 2.82 eV, and at 3.14 eV all of them do, a spread of 0.32 eV. The first polarisation lies at 19° from a and the last along b, 90° apart.", "Up to 10 eV, the mean ε₂, smoothed by 0.1 eV, has peaks of 4.7 at 3.3 eV, 3.8 at 5.9 eV, 3.4 at 6.7 eV and 4.4 at 9.5 eV.", "Sunlight (AM1.5G) offers 3.2 mA/cm² above the band gap of 2.79 eV, of which a film 500 nm thick on a mirror, with no reflection at its front, absorbs 2.8. With only the radiative loss of a perfect absorber with that gap, a film's efficiency would be 6.5%.", "Spin–orbit coupling, which is left out, narrows the band gap by 0.06 eV, and may move the onsets by as much."]}, "run_times": {"this_property": ["HSE06 single point with band energies (7 atoms, 60 k-points, bands at 5 k-points): 15 s on 16 vCPUs (AMD EPYC).", "r²SCAN+rVV10 single point with independent-particle optics (7 atoms, 108 k-points, 68 bands, k·p interpolation between the k-points): 42 s on 4 vCPUs (AMD EPYC).", "r²SCAN+rVV10 single point with independent-particle optics (7 atoms, 108 k-points, 1 k-point for the optics, 19 empty bands): 34 s on 4 vCPUs (Intel Xeon).", "Together these used 9.1 vCPU-minutes."]}}